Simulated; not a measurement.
{"formula": "KDyS2", "space_group": "R-3m", "property": "point defect", "of": {"defect": "Co on Dy's site"}, "method": {"name": "HSE06 supercell at one k-point, with the atoms held where r²SCAN+rVV10 left them after a search in PBEsol, and corrected for its size", "program": "VASP 6.6.1, with our DFT code for the band gap and the permittivities, and pydefect 0.10.1 for the correction", "known_error": "Twelve levels of V to Ni in five semiconductors, none an oxide or halide, lay 0.2 eV too near the valence band on average and up to 0.75."}, "notes": ["Charges from +4 to −4 were calculated, in a supercell of 48 atoms whose images lie 11.1 Å apart. There, at one mean-value k-point, away from Γ, VASP relaxed 51 defect structures with PBEsol, and then, with r²SCAN+rVV10, the best at each charge that the defect held. A relaxation stops, often at its first step in the second functional, once it is predicted to gain under 4 meV more in the first or 8 meV in the second, and that gain is counted. One that runs out of steps may have up to 50 meV left. The size correction (after Kumagai and Oba) uses a static permittivity of 6.9 to 13.2 by axis.", "An electron that might trap itself beside it wasn't sought. Only the nearest neighbours are listed, so longer bonds may be left out.", "The remaining notes are on the crystal's structure and ground state.", "Dy is calculated as trivalent, with its 4f electrons held in the core, so their moment and levels are left out. Its PAW file is pslibrary's, regenerated with an added f projector that was set by agreement with VASP.", "The gap in r²SCAN+rVV10 is usually too narrow, but the 4f levels that are left out, above all Pr's and Tb's, can really lie inside a wide gap, and make the real one narrower still."], "caution": "Some of these results are doubtful; see the notes after them.", "structure": {"cell": {"a": 4.016, "c": 21.791}, "sites": [["K", "3a", 0, 0, 0], ["Dy", "3b", 0, 0, 0.5], ["S", "6c", 0, 0, 0.2347]], "relaxed_in": "r²SCAN+rVV10", "starting_structure": "a measured one from the Crystallography Open Database"}, "values": {"host_band_gap_eV": 3.22, "stable_charges": null, "transition_levels": [{"charges": "+3/+2", "above_valence_band_eV": 0.16, "below_conduction_band_eV": 3.05}, {"charges": "+2/+1", "above_valence_band_eV": 0.26, "below_conduction_band_eV": 2.95}, {"charges": "+1/-1", "above_valence_band_eV": null, "below_conduction_band_eV": null}, {"charges": "-1/-2", "above_valence_band_eV": 3.12, "below_conduction_band_eV": 0.1}]}, "ground_state": {"method": "r²SCAN+rVV10", "program": "our DFT code", "energy_above_hull_meV_per_atom": 0, "magnetic_order_without_4f_moments": "none"}, "notes_on_the_results": {"notes": ["VASP then ran HSE06 on eight of the defect's structures and on the perfect cell, with the atoms held. Those are the states that were stable in r²SCAN or might become so, with any other spin that lay lowest in PBEsol but that neither of the two could hold, and the hybrid hasn't tested any other charge. The valence-band top is the perfect cell's highest level, moved by r²SCAN's step from its k-point to the true top, and the gap of 3.2 eV is HSE06's by our DFT code. The 4f electrons of Dy are held in the core, so any band edge, level or trapping that they would bring is left out.", "At a charge of 0 it was run only without spin, between two states that have spin. So a lower state there may have been missed, and the level that skips it isn't settled.", "As the Fermi level rises through the gap, the defect's charge seems to go from +3 to +2, then +1, then −1, then −2. (+3/+2) lies 0.16 eV above the valence-band top and 3.05 eV below the conduction-band bottom. (+2/+1) lies 0.26 eV above the valence-band top and 2.95 eV below the conduction-band bottom. (+1/−1) isn't settled, and came out 0.52 eV above the valence-band top and 2.70 eV below the conduction-band bottom. It takes more than one electron at once (negative U), and there the charge 0 lies 0.21 eV higher. (−1/−2) lies 3.12 eV above the valence-band top and 0.10 eV below the conduction-band bottom.", "Counting from the valence-band top, the study from r²SCAN+rVV10's energies, in the same gap, has (+3/+1) at 0.03 eV; (+1/0) at 0.68 eV; (0/−1) at 1.09 eV; (−1/−2) at 2.69 eV.", "At a charge of −1, with three unpaired electrons and 93% of the atoms' spin on one Co, it has 6 S at 2.65 Å, where Dy had 6 S at 2.75 Å. At a charge of +1, with one unpaired electron and 74% of the atoms' spin on one Co, it has 6 S at 2.41 Å, where Dy had 6 S at 2.75 Å. At a charge of −2, with two unpaired electrons and 96% of the atoms' spin on one Co, it has 3 S at 2.28 to 2.31 Å, where Dy had 6 S at 2.75 Å (of which 3 S are now 3.60 to 3.77 Å away), and lies 1.1 Å off the site. At a charge of +2, it has 6 S at 2.29 to 2.47 Å, where Dy had 6 S at 2.75 Å, and lies 0.3 Å off the site, and 2 S atoms have moved 0.9 Å towards the defect's site, and two S have formed a bond of 2.12 Å. At a charge of +3, with five unpaired electrons and 66% of the atoms' spin on one Co, it has 4 S at 2.21 to 2.25 Å, where Dy had 6 S at 2.75 Å (of which 2 S are now 3.47 to 3.52 Å away), and lies 1.0 Å off the site, and one S atom has moved 2.2 Å towards the defect's site, and two S have formed a bond of 2.08 Å.", "In HSE06 some of the charge is in a band at a charge of −4, so that state is left out.", "Where Co has a partly filled d or f shell, its levels are less sure, since its structures and spins come from semilocal functionals, and a hybrid too can misplace such a shell. That near the valence-band top, and at so high a charge, (+3/+2) and (+2/+1) may not lie in the gap at all, given the error of the correction for the cell's size. That near the conduction-band bottom, and at so high a charge, (−1/−2) may not lie in the gap at all, given the error of the correction for the cell's size.", "In r²SCAN another spin lay about as low at a charge of 0. The hybrid may not have been run with that spin, so such a charge may be more stable than it seems here.", "The charge +2 is stable by only 0.05 eV, which is within this method's error, so it may not be stable at all. HSE06 often makes so wide a gap too narrow, by a few tenths of an eV or, in the widest, by over 2 eV, so levels may lie further from one edge or both than is given, and one just inside the true gap may be missed.", "The remaining notes are on the crystal's structure and ground state.", "Learned potentials relaxed some other structures of this formula and put them higher, and DFT didn't calculate them, so one may still be lower."]}, "run_times": {"this_property": ["Our DFT code, r²SCAN single point, 2 runs (4 atoms): 6 s (108 k-points) and 8 s (400 k-points) on 4 vCPUs (AMD EPYC).", "Our DFT code, r²SCAN single point with band energies, 3 runs (4 atoms): from 6 s (108 k-points, bands at 8 k-points) to 8 s (108 k-points, bands at 68 k-points) on 4 vCPUs (AMD EPYC), summing to 20 s.", "Our DFT code, HSE06 single point (4 atoms, 108 k-points): 11 s on 16 vCPUs (AMD EPYC).", "Our DFT code, r²SCAN DFPT Γ-point phonons, permittivity and Born charges with their ground state (4 atoms, 108 k-points, 256-point k-mesh for the field's response in a reduced basis, 400-point k-mesh for the sum of the electric susceptibility): 2.8 min on 4 vCPUs (AMD EPYC).", "pydefect, finite-size charge corrections, 72 runs: 2 to 4 s each on 4 vCPUs, summing to 2.9 min.", "Its runs, timed or not, include those on the perfect crystal, and the semilocal search for the defect's structures."]}}